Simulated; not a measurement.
{"formula": "Zn2SeS", "space_group": "R3m", "property": "point defect", "of": {"defect": "Se on Zn's site", "site": ["Zn", "3a", 0, 0, 0]}, "method": {"name": "r²SCAN supercell at one k-point, searched from several starting structures in PBEsol, corrected for its size, and set against HSE06's band edges", "program": "VASP 6.6.1, with our DFT code for the band edges and the permittivity, and pydefect 0.10.1 for the correction", "known_error": "This sort of defect wasn't checked systematically, but donors' levels deeper than 0.1 eV were 0.4 eV from measured ones on average, and anion vacancies' 0.6 eV; formation energies were 0.5 eV off for Schottky and Frenkel pairs, nearly all in halides, and a like calculation of neutral oxygen vacancies was 0.8 eV off."}, "notes": ["The remaining notes are on the crystal's structure and ground state.", "The gap in r²SCAN is typically 20 to 30% too narrow, by our tests."], "caution": "Some of these results are doubtful; see the notes after them.", "values": {"host_band_gap_eV": 2.61, "stable_charges": [2, 1, 0, -2], "further_charges_may_be_stable": true, "transition_levels": [{"charges": "+2/+1", "above_valence_band_eV": 0.29, "below_conduction_band_eV": 2.32}, {"charges": "+1/0", "above_valence_band_eV": 0.67, "below_conduction_band_eV": 1.95}, {"charges": "0/-2", "above_valence_band_eV": 1.83, "below_conduction_band_eV": 0.78}], "formation_energy_with_fermi_level_at_valence_band_top_eV": {"+2": 1.12, "+1": 1.41, "0": 2.08, "-1": 3.96, "-2": 5.75}, "formation_energy_with_fermi_level_in_mid_gap_eV": 2.08, "growth_for_these_energies": {"favours_the_defect": "most", "chemical_potentials_from_elements_at_0_K_eV": {"Se": 0.0, "Zn": -1.7}, "in_equilibrium_with": ["the phases into which the crystal would decompose, in its place", "elemental Se", "solid ZnS from the Materials Project"]}, "opposite_growth": {"chemical_potentials_from_elements_at_0_K_eV": {"Se": -1.7, "Zn": 0.0}, "in_equilibrium_with": ["the phases into which the crystal would decompose, in its place", "elemental Zn", "solid ZnS from the Materials Project"], "adds_to_formation_energy_eV": 3.4}, "unpaired_electrons": {"+2": 0, "+1": 1, "0": 0, "-2": 0}, "capture_of_a_carrier": {"charge_before": -2, "captures": "hole", "zero_phonon_line_eV": 1.78, "relaxation_energy_eV": 0.64, "mean_phonon_energy_meV": 17, "huang_rhys_factor": 37.8, "classical_barrier_to_nonradiative_capture_eV": 0.51, "emission_peak_if_radiative_eV": 1.14, "emission_width_at_300_K_eV": 0.44}}, "structure": {"cell": {"a": 3.908, "c": 19.163}, "sites": [["Zn", "3a", 0, 0, 0], ["Zn", "3a", 0, 0, 0.4926], ["Se", "3a", 0, 0, 0.6207], ["S", "3a", 0, 0, 0.1216]], "relaxed_in": "r²SCAN", "starting_structure": "a calculated one from the Materials Project"}, "ground_state": {"method": "r²SCAN", "program": "our DFT code", "energy_above_hull_meV_per_atom": 13, "magnetic_order": "none"}, "notes_on_the_results": {"notes": ["Charges from +4 to −2 were calculated, in a supercell of 48 atoms whose images lie 10.3 Å apart. There, at one mean-value k-point, away from Γ, VASP relaxed 28 defect structures with PBEsol, and then, with r²SCAN, the best at each charge that the defect held. A relaxation stops, often at its first step in the second functional, once it is predicted to gain under 4 meV more in the first or 8 meV in the second, and that gain is counted. One that runs out of steps may have up to 50 meV left. The size correction (after Kumagai and Oba) uses a static permittivity of 9.0 to 9.1 by axis. Of two sites it is on the one that is lowest at a charge of +4, by 0.64 eV in PBEsol. Its other charges were started only there, and on another site its levels may differ.", "Aligned by the mean electrostatic potential, HSE06's valence-band top lies 0.36 eV below r²SCAN's, and its conduction-band bottom 0.22 eV above r²SCAN's, whose gap is 2.03 eV with the supercell's settings. Unless it is said below, a deep level stays put while those edges move, so its depth changes by that edge's shift.", "The level (0/−2) takes more than one electron at once, but there the charge −1 lies 0.05 eV higher, so near that a negative U isn't shown.", "At a charge of +2, it has 3 Se at 2.51 Å and 1 S at 2.64 Å, where Zn had 1 S at 2.33 Å and 3 Se at 2.42 Å. At a charge of +1, with one unpaired electron and 81% of the atoms' spin on two Se, it has 3 Se at 2.49 to 2.97 Å and 1 S at 2.55 Å, where Zn had 1 S at 2.33 Å and 3 Se at 2.42 Å, and lies 0.6 Å off the site. At a charge of 0, it has 3 Se at 2.52 to 2.57 Å, where Zn had 1 S at 2.33 Å and 3 Se at 2.42 Å (of which 1 S is now 3.31 Å away), and lies 0.9 Å off the site. At a charge of −2, it has 1 S at 2.26 Å and 2 Zn at 2.45 to 2.51 Å, where Zn had 1 S at 2.33 Å and 3 Se at 2.42 Å (of which 3 Se are now 2.97 to 3.46 Å away), and lies 1.7 Å off the site, and one S atom has moved 1.3 Å away from the defect's site.", "These energies put the crystal 13 meV per atom above its competing phases of other formulas, which is within the functional's error, so it is taken as level with them, which narrows the chemical potentials' range or fixes them.", "At a charge of −2 the defect can capture a hole from the valence-band top, which frees 1.78 eV. The atoms then move, by 8.0 amu^½ Å in mass-weighted distance, and give 0.64 eV to phonons, so the emission peaks at 1.14 eV. Of that relaxation, 0.12 eV is the correction for the cell's size, mostly for the ions' polarisation beyond it. The motion and its forces are only those within the cell. By the forces that set off that motion, the phonons' mean energy is 17 meV, and so the Huang–Rhys factor is 38. That makes the band 0.24 eV wide at half its height in the cold, and 0.44 eV at 300 K. The two states' parabolas cross 0.51 eV up, which is the classical barrier to capture without light. Any error in HSE06's gap passes into these energies. This capture is at the level (−1/−2), 1.78 eV above the valence-band top and 0.83 eV below the conduction-band bottom. That isn't among the levels above, since the state at a charge of −1 misses being stable by 0.05 eV where it comes nearest. In that state, with one unpaired electron and 70% of the atoms' spin on two Se, it has 1 S at 2.29 Å, 1 Zn at 2.56 Å and 1 Se at 2.77 Å, where Zn had 1 S at 2.33 Å and 3 Se at 2.42 Å (of which 2 Se are now 2.95 to 3.33 Å away), and lies 1.2 Å off the site, and one S atom has moved 0.9 Å away from the defect's site. Stiff modes rule the phonons' mean energy, so the Huang–Rhys factor is a lower bound. In our tests in GaN, this method's emission peaks were 0.15 to 0.9 eV too low.", "That near the valence-band top, and at so high a charge, (+2/+1) may not lie in the gap at all, given the error of the correction for the cell's size.", "The level (+2/+1) lies inside r²SCAN's own valence band, and would leave the gap if it moved with that edge to HSE06's. Only the nearest neighbours are listed, so longer bonds may be left out. HSE06 often makes so wide a gap too narrow, by a few tenths of an eV or, in the widest, by over 2 eV, so levels may lie further from one edge or both than is given, and one just inside the true gap may be missed. The edges' error also passes into the formation energies of charged states, and of those with a shallow or localised carrier.", "Another form of this crystal is 3 meV per atom lower, so this one may be unstable to a distortion that this supercell can't hold."]}, "run_times": {"this_property": ["Our DFT code, r²SCAN single point (4 atoms, 108 k-points): 5 s on 4 vCPUs (AMD EPYC).", "Our DFT code, HSE06 single point (4 atoms, 108 k-points): 12 s on 16 vCPUs (AMD EPYC).", "Our DFT code, r²SCAN single point with band energies (4 atoms, 256 k-points, bands at 4 k-points): 6 s on 4 vCPUs (AMD EPYC).", "Our DFT code, r²SCAN DFPT Γ-point phonons, permittivity and Born charges with their ground state (4 atoms, 196 k-points, further k-points of its own for the field's response): 41 s on 4 vCPUs (AMD EPYC).", "pydefect, finite-size charge corrections, 28 runs: 2 to 3 s each on 4 vCPUs (AMD EPYC), summing to 70 s.", "Its runs, timed or not, include those on the perfect crystal, and any on an element, but not those behind its hull of competing phases."]}}